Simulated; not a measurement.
{"formula": "Mg2ZrCo", "space_group": "P4mm", "property": "magnetic ground state among collinear orders", "method": {"name": "r²SCAN", "program": "dft", "known_error": "On metals of V to Ni other than oxides and halides in our tests, it told rightly whether a magnet has a net moment or is an antiferromagnet in 82 of 96, made strong magnets' net moments 14% too large on average, and gave moments to 13 of 22 that have no magnetic order. Its competing phases and elements may have used any of our builds. Put on one zero, their energies agreed within 0.13 meV per atom in nine of ten, but about one magnetic run in fifty ended in another state."}, "notes": ["The moments are spins alone, and a site's is that within a sphere whose radius is about 0.4 of its atom's shortest bond.", "r²SCAN puts the magnetic metals Cr, Fe and Co too low in energy beside many of their compounds, so one that has been made can seem unstable, most of all where that element is among its competing phases.", "Plain r²SCAN's moments in the antiferromagnetic metals that we tested were about right where the measured ones are large, but 1 to 2 μB too high where those are about 2 μB or less. Plain r²SCAN also gives moments, small or large, to many metals that have no magnetic order."], "caution": "Some of these results are doubtful; see the notes after them.", "structure": {"cell": {"a": 3.136, "c": 7.814}, "sites": [["Mg", "1a", 0, 0, 0], ["Mg", "1b", 0.5, 0.5, 0.2903], ["Zr", "1a", 0, 0, 0.6025], ["Co", "1b", 0.5, 0.5, 0.7935]], "relaxed_in": "r²SCAN", "starting_structure": "a calculated one from the Alexandria database"}, "values": {"magnetic_order": "antiferromagnetic", "kind_of_order_is_decided_in_this_method": true, "net_moment_μB_per_formula_unit": 0.0, "site_moments_μB": {"Co": [1.51, -1.51]}, "list_of_orders": [{"order": "the ground state's order (spins opposed in half of the Co–Co pairs at 3.15 Å and none at 7.76 Å)", "energy_meV_per_magnetic_atom": -5.7}, {"order": "parallel spins", "energy_meV_per_magnetic_atom": 0}, {"order": "spins opposed in half of the Co–Co pairs at 3.15 Å and half at 7.76 Å", "energy_meV_per_magnetic_atom": 6.1}, {"order": "spins opposed in none of the Co–Co pairs at 3.15 Å and all at 7.76 Å", "energy_meV_per_magnetic_atom": 11.9}, {"order": "spins opposed in all of the Co–Co pairs at 3.15 Å and all at 7.76 Å", "energy_meV_per_magnetic_atom": 41}]}, "ground_state": {"method": "r²SCAN", "program": "dft", "energy_above_hull_meV_per_atom": 105}, "notes_on_the_results": {"notes": ["By their coarse meshes of k-points, the list's energies can be several meV off.", "Spins are opposed in half of the Co–Co pairs at 3.14 Å and in all at 4.44 Å. The spins form alternating (100) layers, 3.1 Å apart.", "This is the lowest state found from nine collinear starts. The list's distances and energies, per Co, are from rougher runs with fewer k-points, on the structure relaxed from parallel spins. With the two compared states relaxed and with the full k-points, this state lies 5.8 meV per Co below parallel spins. The list leaves out further states, from +12.9 up.", "In its magnetic order, a distortion strains the crystal by up to 0.7%, which is averaged out in the structure that is given."]}}